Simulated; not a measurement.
{"step": "cyclo[C(CHCH)CCHCHCHCH]* + O* → cyclo[C(CCH)CCHCHCHCH]* + OH*", "face": "Ru(10-15)", "about": "Part of a network of reactions for the thermal atomic layer deposition of Ru on itself. The slab was cut from the crystal at rev-vdW-DF2's lattice (a = 2.711, c = 4.276 Å), and is 7.2 Å thick, with its lowest 50% of atoms held. It has narrow (0001) terraces, between steps of both close-packed sorts. In rev-vdW-DF2's tests of this slab with Cl, CO and an adatom, a finer k-mesh than the energies' moved an energy of adsorption by up to 0.01 eV (0.6%), a wider cell (where the site was the same) by 0.01 eV (0.6%), and more held layers by 0.13 eV (7.0%), where the percentages are of those energies' mean size.", "method": "Plane-wave PAW DFT in our DFT code. rev-vdW-DF2 made the structures and vibrations, from starts that learned potentials proposed, and r²SCAN+rVV10, optB88-vdW and RPBE are single points on those structures. optB88-vdW is close kin to rev-vdW-DF2, so their agreement shows little, and RPBE has no dispersion, so it binds large fragments too weakly. A star marks what is adsorbed. Each fragment is alone in its cell on a clean face, where a film that grows is crowded and rough. Energies are electronic, with no zero-point energy unless they say so. The slab is Ru80, with its lowest 40 atoms held, in a cell of 1.35 nm² by 22.5 Å, with a dipole correction. Its k-mesh is 2×2 shifted for structures and 3×3 for energies, which are extrapolated from a Gaussian smearing of 0.2 eV. Each energy had a search for lower electronic states. rev-vdW-DF2's also tested for a magnet, and the other methods have spin only where it found one. Wavenumbers are with the slab held still, so by the reduced mass the stretch of a bond to one of its atoms is too low, by up to about half where that atom is much the lighter. Reactants and products are each at their lowest found, and apart, from runs that aren't among those timed here. Atoms count as bonded within 1.22 times the sum of their covalent radii plus 0.1 Å, and hollows of different stacking aren't told apart.", "search": "The learned potential PET-MAD began 18 scans and 40 guesses with the bonds half made, and refined the lowest, which it also tried at 24 other places. Another learned potential climbed from 32 copies of the lowest tops. DFT tried 1 of the lowest paths, and a lower one may exist. Moves between sites and conformers are taken to be faster than the step. One calculator jumped between all these structures, which is the likely cause of any warning on its trajectory's energy.", "known_errors": ["Against 15 barriers of small molecules on Ru, Rh, Ir and NiAl, derived from measurements (three are those of functionals that match molecular beams, one of them RPBE), the mean absolute error was 0.41 eV (46% of the mean size) in rev-vdW-DF2, 0.50 (55%) in r²SCAN+rVV10, 0.35 (39%) in optB88-vdW and 0.16 (18%) in RPBE. On average rev-vdW-DF2 put the 7 from the gas 0.56 eV (77%) too low, the 5 splittings on the surface 0.29 eV (31%) too low and the 3 recombinations 0.28 eV (22%) too high. In rev-vdW-DF2, 29 differences between them of over 0.2 eV (0.87 on average) were 58% off, and 86% had the right sign. So rev-vdW-DF2 missed our pass mark (0.2 eV and 25%, with differences under 50% off and 85% right in sign). RPBE met it. Trends between faces are barely tested. No measured case had a halogen, a precursor or a large ligand, or was on Mo or a silicide.", "A random 162 steps were searched again on PET-MAD alone, about three times as hard and from another seed. In rev-vdW-DF2 its top was over 0.1 eV lower (about 14% of a typical barrier) in 24, and that much higher in 11. Only 10 of the lower ones were converged saddles that lead to the products, and those were at most 0.5 eV lower.", "As a test of the program alone, VASP made r²SCAN+rVV10 single points on the same structures for 1099 steps of smaller fragments without spin. Its barriers differed from our DFT code's by a mean 0.004 eV (0.6% of their mean size), and by at most 0.03."], "outcome": "The top is a saddle that was converged on DFT's forces, with a negative curvature along its mode. DFT relaxations from its two sides gave the structures before and after it. Those could stop at 0.05 eV/Å, so either may be a shelf and no true minimum.", "top_above_the_reactants_eV": {"rev-vdW-DF2": 1.37, "r²SCAN+rVV10": 1.46, "optB88-vdW": 1.42, "RPBE": 1.48, "range": "0.11 eV, 8% of their mean size (0.09 eV without RPBE)"}, "reaction_energy_eV": {"rev-vdW-DF2": 0.0, "r²SCAN+rVV10": 0.0, "optB88-vdW": -0.02, "RPBE": -0.07, "range": "0.07 eV, of values near zero (0.02 eV without RPBE)", "signs": "too near zero to tell"}, "rates": {"about": "By transition-state theory, at kT/h over the highest in free energy of the top and the two sides, with no tunnelling, diffusion or count of equivalent paths. Where two fragments meet, a constant is per site, and is to be multiplied by both coverages. The adsorbate's atoms vibrate harmonically on a rigid slab, with imaginary modes and those under 50 cm⁻¹ raised to that, which understates the entropy of what is loosely bound.", "°C": [200, 300, 400], "forward": {"rev-vdW-DF2_zero_point_change_to_the_top_eV": -0.13, "rev-vdW-DF2_prefactor_over_the_top_at_300_°C_per_s": "1.1e+13", "log10_rate_constant_per_s": {"rev-vdW-DF2": [-0.2, 2.2, 3.8], "r²SCAN+rVV10": [-1.2, 1.3, 3.1], "optB88-vdW": [-0.8, 1.7, 3.4], "RPBE": [-1.4, 1.2, 3.0], "range": [1.2, 1.0, 0.8], "range_without_RPBE": [1.0, 0.9, 0.7]}}, "backward": {"rev-vdW-DF2_zero_point_change_to_the_top_eV": -0.14, "rev-vdW-DF2_prefactor_over_the_top_at_300_°C_per_s": "3.4e+12", "log10_rate_constant_per_s": {"rev-vdW-DF2": [-0.6, 1.7, 3.4], "r²SCAN+rVV10": [-1.5, 1.0, 2.7], "optB88-vdW": [-1.3, 1.2, 2.9], "RPBE": [-2.5, 0.1, 2.0], "range": [1.9, 1.6, 1.4], "range_without_RPBE": [0.9, 0.7, 0.7]}}}, "in_rev-vdW-DF2": {"apart": {"cyclo[C(CHCH)CCHCHCHCH]*": "C to 2 Ru (×2); H to 1 Ru; C to 1 Ru (×5); C to 3 Ru", "O*": "O to 2 Ru", "cyclo[C(CCH)CCHCHCHCH]*": "C to 2 Ru; C to 3 Ru (×2); C to 1 Ru (×5)", "OH*": "O to 2 Ru"}, "along_the_path": {"before": {"eV_against_the_top_on_the_structures_mesh": -1.05, "parting_C3–H4_Å": 1.11, "forming_H4–O15_Å": 2.35, "bonded": "C to 2 Ru (×2); C to 1 Ru (×5); C to 3 Ru; O to 3 Ru"}, "top": {"eV_against_the_top_on_the_structures_mesh": 0.0, "parting_C3–H4_Å": 1.49, "forming_H4–O15_Å": 1.29, "bonded": "C to 2 Ru (×2); H to 1 Ru; C to 1 Ru (×5); C to 3 Ru; O to 3 Ru"}, "after": {"eV_against_the_top_on_the_structures_mesh": -1.29, "parting_C3–H4_Å": 3.64, "forming_H4–O15_Å": 0.98, "bonded": "C to 2 Ru; C to 3 Ru (×2); C to 1 Ru (×5); O to 2 Ru"}}, "at_the_top": {"bonds_to_the_slab_Å": {"C1–Ru(s)": [2.11, 2.11], "C3–Ru(s)": [2.2, 2.46], "H4–Ru(s)": [1.96], "C5–Ru(s)": [2.33], "C6–Ru(s)": [2.04, 2.45, 2.48], "C7–Ru(s)": [2.35], "C9–Ru(s)": [2.13], "C11–Ru(s)": [2.48], "C13–Ru(s)": [2.11], "O15–Ru(s)": [2.12, 2.14, 2.16]}, "own_bonds_Å": {"C1–C3": 1.46, "C3–C5": 1.45, "C5–C6": 1.47, "C6–C7": 1.44, "C7–C9": 1.46, "C9–C11": 1.44, "C5–C13": 1.47, "C11–C13": 1.44}, "bader_charge_e": -1.81, "bader_charges_e": {"C1": -0.34, "C3": -0.32, "C5": -0.09, "C6": -0.26, "C7": -0.12, "C9": -0.13, "C11": -0.11, "C13": -0.13, "O15": -0.94}, "work_function_eV": {"clean": 4.87, "with_it": 4.48}, "d_band_centre_of_the_bonded_atoms_when_clean_eV": -1.44, "largest_move_of_a_slab_atom_Å": 0.18, "wavenumbers_cm-1": "1700i 114 174 226 257 262 273 283 318 369 384 444 462 475 499 535 577 610 632 680 724 756 767 801 860 927 955 986 1016 1052 1064 1109 1139 1230 1261 1302 1312 1333 1368 1404 2934 2954 3031 3046 3091", "structure_Å": "C1 0.00 0.00 0.63; H2 -0.44 0.76 1.30; C3 -0.64 -1.31 0.61; H4 -2.01 -1.39 1.20; C5 0.09 -2.54 0.87; C6 -0.47 -3.85 0.52; C7 0.24 -5.03 0.95; H8 -0.34 -5.95 1.12; C9 1.50 -4.96 1.66; H10 1.79 -5.80 2.29; C11 2.06 -3.66 1.94; H12 2.90 -3.60 2.64; C13 1.33 -2.46 1.65; H14 1.47 -1.59 2.30; O15 -3.30 -1.46 1.22; Ru(s) -0.31 0.27 -1.44; Ru(s) 1.92 0.48 -0.11; Ru(s) 0.06 -2.45 -1.45; Ru(s) -2.38 -1.35 -0.73; Ru(s) 0.33 -5.16 -1.40; Ru(s) -2.08 -4.06 -0.72; Ru(s) 2.71 -4.92 -0.09; Ru(s) 2.47 -2.19 -0.10; Ru(s) -4.30 -2.90 0.02; Ru(s) -4.57 -0.23 0.00"}}, "run_times": ["a search for a fragment's poses with the learned potential PET-MAD (94 atoms): 669 s on 16 vCPUs (Intel Xeon).", "a search for a step's saddles with the learned potential PET-MAD (95 atoms): 798 s on 16 vCPUs (Intel Xeon).", "rev-vdW-DF2 search for a saddle and its ends in our DFT code, with the learned potential PET-MAD choosing the steps (95 atoms): 560 s on 16 vCPUs (AMD EPYC).", "rev-vdW-DF2 relaxation of a slab in our DFT code (80 atoms): 45 s on 16 vCPUs (AMD EPYC).", "rev-vdW-DF2 single point on a slab in our DFT code, with a search for lower electronic states, 3 runs (80 to 95 atoms): 29 to 407 s each on 16 vCPUs (AMD EPYC).", "r²SCAN+rVV10 single point on a slab in our DFT code, with a search for lower electronic states, 2 runs (80 to 95 atoms): 156 to 314 s each on 16 vCPUs (AMD EPYC, Intel Xeon).", "optB88-vdW single point on a slab in our DFT code, with a search for lower electronic states, 2 runs (80 to 95 atoms): 54 to 95 s each on 16 vCPUs (AMD EPYC).", "RPBE single point on a slab in our DFT code, with a search for lower electronic states, 2 runs (80 to 95 atoms): 37 to 66 s each on 16 vCPUs (AMD EPYC).", "searches for saddles and their ends with a learned potential, and not DFT (95 atoms): 21 s on one shared H100.", "rev-vdW-DF2 force constants of an adsorbate by finite differences in our DFT code, 3 runs (95 atoms): 666 to 1,304 s each on 16 vCPUs (AMD EPYC, Intel Xeon)."]}